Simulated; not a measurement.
{"formula": "NaLuS2", "space_group": "R-3m", "property": "band gap under pressure", "method": {"name": "r²SCAN, from cells of slightly less and more volume with the shape and atoms relaxed, at 0 K", "program": "dft", "known_error": "In our tests of r²SCAN on nine mostly stiff crystals without moments, the gap's dE/d ln V was on average 1.0 eV from the measured one and its dE/dP 7 meV per GPa, though a soft crystal's error per GPa can be many times that."}, "notes": ["The remaining notes are on the crystal's structure and ground state.", "The gap in r²SCAN is typically 20 to 30% too narrow, by our tests."], "values": {"gap_slope_with_pressure_meV_per_GPa": -52.5, "gap_slope_with_log_volume_eV": 2.69, "least_direct_gap_slope_with_log_volume_eV": 1.89, "hydrostatic_bulk_modulus_GPa": 51.2}, "structure": {"cell": {"a": 3.886, "c": 19.825}, "sites": [["Na", "3a", 0, 0, 0], ["Lu", "3b", 0, 0, 0.5], ["S", "6c", 0, 0, 0.2414]], "relaxed_in": "r²SCAN", "starting_structure": "a measured one from the Crystallography Open Database"}, "ground_state": {"method": "r²SCAN", "program": "dft", "energy_above_hull_meV_per_atom": 0, "band_gap_eV": 2.68, "magnetic_order": "none"}, "notes_on_the_results": {"notes": ["With 2% less and more volume (steps of 0.02 in ln V), and the shape and atoms relaxed, the pressure changes by +1.07 and −0.98 GPa, which is a bulk modulus of 51.2 GPa. Each 1% of volume changes a by 0.26% and c by 0.48%.", "The r²SCAN gap changes by −55 meV when squeezed and by +52 meV when stretched, so dE/d ln V is 2.69 eV and dE/dP is −52.5 meV per GPa.", "The least direct gap changes by −39 meV when squeezed and by +37 meV when stretched, so its dE/d ln V is 1.89 eV and its dE/dP is −37.0 meV per GPa."]}, "run_times": {"this_property": ["r²SCAN relaxation in a fixed cell, 5 runs (4 atoms, 500 k-points): from 7 s (1 step) to 12 s (3 steps) on 4 vCPUs (AMD EPYC), summing to 48 s.", "r²SCAN single point with band energies, 3 runs (4 atoms, 108 k-points): from 5 s (bands at 35 k-points) to 6 s (bands at 46 k-points) on 4 vCPUs (AMD EPYC), summing to 17 s.", "Together these used 4.3 vCPU-minutes."]}}